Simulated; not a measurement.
{"formula": "Y2Se5", "space_group": "Cmcm", "property": "relaxed structure and formation energy", "method": {"name": "r²SCAN+rVV10", "program": "dft", "known_error": "On layered crystals in our tests, it missed measured formation enthalpies by 0.08 eV per atom and volumes by 1.9% on average. Its competing phases and elements may have used any of our builds. Put on one zero, their energies agreed within 0.13 meV per atom in nine of ten, but about one magnetic run in fifty ended in another state."}, "notes": ["A learned potential took the relaxation's first steps, and DFT finished it. No distortion of lower symmetry was looked for, except any that an order of spins or orbitals brings, so the crystal may be unstable against one.", "The hull is built from a list of measured and predicted phases of these elements, in the same method. Most of those were relaxed by a learned potential and then loosely by DFT, which in a few left the potential's cell as it was.", "In our tests the cohesive energies of 22 transition metals missed by 0.4 eV per atom on average, and a compound carries its elements' errors in proportion.", "The states at the Fermi level are averaged over about 0.1 eV.", "A label such as Y1 counts that element's sites, in the structure's order.", "The formation energy is relative to hcp Y (ferromagnetic in r²SCAN+rVV10, unlike the real metal; the moments lower that metal by about 40 meV per Y atom) and trigonal Se.", "Our list of phases has no other structure of this formula, so none was compared."], "values": {"formation_energy_eV_per_atom": -1.574, "energy_above_hull_meV_per_atom": 17, "cohesive_energy_eV_per_atom": 4.74, "band_gap_eV": 0.0, "states_at_fermi_level_per_eV_per_atom": 0.14, "unenhanced_sommerfeld_coefficient_mJ_per_K2_per_mol_of_atoms": 0.33, "density_g_per_cm3": 5.93, "volume_Å3_per_atom": 22.92, "magnetic_order": "none", "dimensions_of_bonding": 2, "is_polar": false, "nearest_neighbours_Å": {"Se–Se": 2.8, "Y–Se": 2.91}, "neighbours": {"Y1 and Y2": "9 Se at 2.91 to 3.07 Å", "Se1 and Se2": "5 Y at 2.91 to 3.04 Å", "Se3 and Se5": "4 Se at 2.80 Å and 2 Y at 3.05 Å", "Se4": "4 Se at 2.80 Å and 4 Y (2 at 3.06 and 2 at 3.07 Å)"}, "shortest_distances_of_other_pairs_Å": {"Y–Y": 3.94}, "lowest_mixture_of_other_formulas": [{"formula": "Y8Se15", "space_group": "Amm2", "share_of_atoms": 0.821, "formation_energy_eV_per_atom": -1.936, "structure_is_by_analogy": true}, {"formula": "Se", "share_of_atoms": 0.179}], "energy_above_that_mixture_meV_per_atom": 17}, "structure": {"cell": {"a": 3.945, "b": 40.982, "c": 3.97}, "sites": [["Y", "4c", 0, 0.0996, 0.25], ["Y", "4c", 0, 0.3071, 0.25], ["Se", "4c", 0, 0.1738, 0.25], ["Se", "4c", 0, 0.3791, 0.25], ["Se", "4c", 0, 0.5429, 0.25], ["Se", "4c", 0, 0.75, 0.25], ["Se", "4c", 0, 0.9569, 0.25]], "relaxed_in": "r²SCAN+rVV10", "before_relaxation": {"source": "a calculated one from the Alexandria database", "space_group": "Cmcm", "cell": {"a": 3.987, "b": 42.445, "c": 3.987}, "sites": [["Y", "4c", 0, 0.1028, 0.25], ["Y", "4c", 0, 0.3063, 0.25], ["Se", "4c", 0, 0.1753, 0.25], ["Se", "4c", 0, 0.376, 0.25], ["Se", "4c", 0, 0.5483, 0.25], ["Se", "4c", 0, 0.75, 0.25], ["Se", "4c", 0, 0.9517, 0.25]]}}, "notes_on_the_results": {"notes": ["Through its 9 Se, Y1 shares faces with 4 Y, edges with 4 Y, and corners with 4 Y. Through its 9 Se, Y2 shares faces with 4 Y, edges with 8 Y, and corners with 4 Y.", "The strongest bonds, judged by their lengths, form layers, and the shortest contact between those is Se–Se at 4.04 Å.", "No lower state came from starting with parallel spins."]}, "run_times": {"relaxation_and_ground_state": ["The learned potential PET-MAD, first guess at the structure, which DFT may not use (14 atoms): 14 s on 4 vCPUs (Intel Xeon).", "r²SCAN+rVV10 single point, 2 runs (14 atoms, spin-polarised): 10 s (42 k-points) and 22 s (140 k-points, light settings) on 16 vCPUs (Intel Xeon).", "r²SCAN+rVV10 single point, 2 runs (14 atoms, 140 k-points, light settings): 13 s and 52 s (spin-polarised) on 4 vCPUs (Intel Xeon).", "r²SCAN+rVV10 relaxation (14 atoms, 110 k-points, 8 steps): 76 s on 4 vCPUs (Intel Xeon 6975P-C).", "r²SCAN+rVV10 relaxation (14 atoms, 280 k-points, 6 steps): 20 s on 16 vCPUs (AMD EPYC).", "r²SCAN+rVV10 single point with band energies (14 atoms, 180 k-points, bands at 203 k-points): 66 s on 4 vCPUs (AMD EPYC).", "Together these used 29 vCPU-minutes."]}}